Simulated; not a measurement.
{"formula": "RbHgTlTe", "space_group": "F-43m", "property": "refractive index and optical absorption", "method": {"name": "r²SCAN with spin–orbit coupling, by independent particles, with the shift that would give HSE06's gap without the coupling, and without excitons, local fields or phonons", "program": "dft", "known_error": "In our tests it missed 15 measured gaps of compounds of Tl, Pb or Bi by 0.4 eV on average, mostly too low, and eight refractive indices were 4% too high."}, "notes": ["Each transition is smeared by 0.1 eV, which limits how well an onset is placed.", "The remaining notes are on the crystal's structure and ground state.", "The gap in r²SCAN+rVV10 is typically 20 to 30% too narrow, by our tests.", "With spin–orbit coupling a gap in r²SCAN+rVV10 is usually too narrow, so it needn't be nearer the real one than the gap without."], "caution": "Some of these results are doubtful; see the notes after them.", "values": {"refractive_index_at_long_wavelengths": 3.33, "electronic_permittivity": 11.1, "refractive_index_at_589_nm": 4.12, "abbe_number": null, "onset_of_direct_absorption_at_1_per_μm_eV": 1.2, "onset_above_band_gap_eV": 0.0, "onset_of_direct_absorption_at_10_per_μm_eV": 1.66, "direct_absorption_at_589_nm_per_μm": 30, "efficiency_of_an_ideal_solar_cell_0.5_μm_thick_by_direct_absorption_percent": 32.7}, "structure": {"cell": {"a": 8.21}, "sites": [["Rb", "4a", 0, 0, 0], ["Hg", "4c", 0.25, 0.25, 0.25], ["Tl", "4b", 0.5, 0.5, 0.5], ["Te", "4d", 0.75, 0.75, 0.75]], "relaxed_in": "r²SCAN+rVV10", "starting_structure": "a calculated one from the Alexandria database"}, "ground_state": {"method": "r²SCAN+rVV10", "program": "dft", "energy_above_hull_meV_per_atom": 51, "magnetic_order": "none"}, "notes_on_the_results": {"notes": ["Every transition is moved up by 0.19 eV, which without the coupling would make the least direct gap 1.74 eV, as in HSE06. The coupling narrows r²SCAN's least direct gap by 0.54 eV, to 1.00 eV, which the shift makes 1.20 eV. It narrows r²SCAN's band gap by 0.54 eV, and the same change turns the 1.74 eV in HSE06 into 1.20 eV.", "The absorption at 589 nm is rough: near that height above the edge, a sum on this k-mesh without the coupling is up to 20% off the converged absorption. The absorption that is given below without the coupling is the converged one.", "Up to 8 eV, the mean ε₂, smoothed by 0.1 eV, has peaks of 21 at 2.6 eV, 6.7 at 5.0 eV and 6.1 at 5.6 eV.", "Light of 589 nm lies above the direct gap, so the index there is the real part of a complex one, which we haven't tested and which can change fast with the wavelength. The index doesn't rise from 656 nm to 486, where it is 4.37 and 4.07, so it has no Abbe number.", "Sunlight (AM1.5G) offers 40.2 mA/cm² above the band gap of 1.20 eV, of which a film 500 nm thick on a mirror, with no reflection at its front, absorbs 39.4. With only the radiative loss of a perfect absorber with that gap, a film's efficiency would be 32.7%.", "Without the coupling, by the same functional and shift, absorption would reach 1 per μm at 1.74 eV, which is at its band gap of 1.74 eV; at 589 nm the absorption would be 18 per μm and the index 4.34; a film's efficiency would be 28.3%."]}, "run_times": {"this_property": ["r²SCAN single point, 2 runs (4 atoms): 4 s (7×7×7 k-mesh) and 5 s (4×4×4 k-mesh) on 4 vCPUs (AMD EPYC).", "r²SCAN single point with band energies, 2 runs (4 atoms, 4×4×4 k-mesh): 3 s (bands at 15 k-points) and 9 s (bands at 33 k-points) on 4 vCPUs.", "HSE06 single point (4 atoms, 4×4×4 k-mesh): 7 s on 16 vCPUs (Intel Xeon).", "r²SCAN+SOC single point with band energies (4 atoms, 4×4×4 k-mesh, with a search for the band edges over many further k-points): 8 s on 16 vCPUs (Intel Xeon).", "r²SCAN+SOC single point with independent-particle optics (4 atoms, 5×5×5 k-mesh, 30×30×30 k-mesh for the optics, 108 bands): 3.2 min on 16 vCPUs (Intel Xeon).", "r²SCAN single point with independent-particle optics (4 atoms, 5×5×5 k-mesh, 30×30×30 k-mesh for the optics, 54 bands): 30 s on 16 vCPUs (AMD EPYC).", "r²SCAN single point with independent-particle optics (4 atoms, 5×5×5 k-mesh, 54 bands, k·p interpolation between the k-points): 19 s on 4 vCPUs (Intel Xeon).", "Together these used 65 vCPU-minutes."]}}